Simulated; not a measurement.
{"formula": "CsMn(CN)3", "space_group": "Fm-3m", "property": "optical response and colour of a metal", "method": {"name": "r²SCAN", "program": "dft", "known_error": "In our tests on 21 metals, its reflectance near 633 nm missed the measured one by 4 percentage points in the median, but by 19 to 28 in copper, TiN and AuAl₂, and in an earlier test by 38 in VN."}, "notes": ["The spectrum is that of independent particles, without local fields or spin–orbit coupling. The free electrons' damping isn't calculated, but taken as 0.1 eV. The transitions between bands are smeared by 0.1 eV, and their lifetimes, which would smooth peaks and dips, are left out.", "A reflectance is a flat surface's at normal incidence, and the colour is that of its mirror reflection in daylight. They and ε are means over polarisations. The film is free-standing and has that mean ε, and the sunlight is AM1.5G. The sphere is far smaller than the wavelength, and a value for a range is a mean over photon energy. The dip is the lowest clear local minimum from 390 to 750 nm, and its place is only rough.", "These are the figures of the magnetic order that is given, and can change much with that order. The plasma energy and colour can be far off if the moments are false. Its magnetic order, with its orbitals, has less symmetry than the structure, and so adds to any difference between polarisations. Domains, or warmth, would average that part out.", "The lowest plasmon is taken as the first energy at which ε₁ rises through zero with an ε₂ under 2, or under 5 if that zero is sharp. The strongest peak of energy loss can lie far higher.", "The remaining notes are on the crystal's structure and ground state.", "Without a U, r²SCAN can turn an insulating salt or complex with moments into a metal.", "r²SCAN can give a metal moments that are too large, or that the real one lacks, and can choose the wrong order."], "structure": {"cell": {"a": 10.053}, "sites": [["Cs", "8c", 0.25, 0.25, 0.25], ["Mn", "4a", 0, 0, 0], ["Mn", "4b", 0.5, 0.5, 0.5], ["C", "24e", 0.1902, 0, 0], ["N", "24e", 0.3071, 0, 0]], "relaxed_in": "r²SCAN", "starting_structure": "a calculated one from the Materials Project"}, "values": {"unscreened_plasma_energy_of_free_electrons_eV": 1.79, "polarisation_of_plasmon_and_onset": "in the direction in which the crystal conducts best", "lowest_plasmon_eV": 1.08, "interband_onset_eV": 3.67, "width_of_clear_window_above_plasmon_eV": 2.59, "reflectance_percent": {"450 nm": 11, "550 nm": 8, "633 nm": 5, "650 nm": 4}, "permittivity_at_633_nm": {"ε1": 2.4, "ε2": 0.25}, "dip_in_reflectance": {"wavelength_nm": 700, "reflectance_percent": 3}, "interband_ε2": {"0.5 eV": 0.11, "0.75 eV": 0.35, "1 eV": 7.3, "1.25 eV": 3.8, "1.5 eV": 1.1, "2 eV": 0.17, "3 eV": 0.05, "5 eV": 5.1}, "colour_CIELAB": {"L*": 33, "a*": -3, "b*": -11, "C*": 12}, "sunlight_absorbed_by_an_opaque_piece_percent": 82, "daylight_through_a_10_nm_film_percent": 97, "width_of_hyperbolic_range_eV": null, "absorption_of_a_small_sphere_in_water_um2_per_um3": {"400 to 700 nm": 0.74, "700 to 1350 nm": 11}, "mean_interband_ε2_from_800_to_2500_nm": 2.9}, "ground_state": {"method": "r²SCAN", "program": "dft", "energy_above_hull_meV_per_atom": 95, "magnetic_order": "ferromagnetic"}, "notes_on_the_results": {"notes": ["The DFT code chose how many empty bands to sum for the spectrum, and its ε₁ includes the higher ones' part at each photon energy. The spectrum's run starts from the saved density of an earlier SCF, which was checked to have the ground state's energy and moments. That SCF may have taken several tries, with other starts or solvers. Those count in the run's time, but not in its input, iterations or warnings.", "The free electrons' plasma energy is 1.79 eV (2.2 along a, 1.6 along c and 1.6 along b). The plasmon is given for light polarised in the direction in which the crystal conducts best. With the transitions between bands, the lowest plasmon lies at 1.08 eV, where that polarisation's ε₁ rises through zero and ε₂, with the free electrons' part, is 1.1.", "Up to 8 eV, the mean ε₂ of the transitions between bands has local peaks of 10 at 1.1 eV, 5.2 at 5.0 eV and 4.4 at 5.7 eV. For light polarised in the direction in which the crystal conducts best, the ε₂ of the transitions between bands first reaches 1 at 3.67 eV. It stays under 1 from the plasmon up to 3.67 eV, which is a clear window of 2.59 eV.", "At 633 nm, depending on the polarisation, the reflectance runs from 4 to 7%, a contrast of 4 points by the unrounded values.", "Between 0.5 and 5 eV, a small sphere of it in water absorbs with its most prominent peak at 1.35 eV, where its cross-section for each volume is 23 μm² per μm³ and ε is −1.6 + 3.2i for the polarisation that absorbs most. By 5 eV that cross-section has risen further, to 32. The sphere's plasmon needs ε₁ near −3.5 and a small ε₂.", "From 0.62 eV to 0.89 eV the crystal is hyperbolic: ε₁ is negative for one polarisation and positive for another, and in both larger in size than ε₂. The loss matters least at 0.68 eV, where ε is −5.3 + 1.9i along a and 2.9 + 0.96i along b. Its lower end is set by the positive ε₁, and just beyond it ε is 1.2 + 1.2i along b. Its upper end is set by the negative ε₁, and just beyond it ε is −1.3 + 1.4i along a.", "The order of its spins splits polarisations that the structure makes alike, so its contrast between polarisations and any hyperbolic range may owe something to that order, and aren't given as values."]}, "run_times": {"this_property": ["r²SCAN single point with independent-particle optics (16 atoms, 7×7×7 k-mesh, k·p interpolation between the k-points, spin-polarised): 27 min on 16 vCPUs (Intel Xeon)."]}}